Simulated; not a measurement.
{"formula": "Tl5I2Cl3", "space_group": "C2/m", "property": "orbital make-up of the electronic states", "method": {"name": "r²SCAN+rVV10, with Löwdin's projections of the states", "program": "our DFT code", "known_error": "In our tests on 61 crystals, our DFT code and VASP agreed within 0.05 eV on a centre and 1 point on a share nine times in ten, but another choice of orbitals often changes a share by 10 to 60% of itself, and typically moves a centre by 0.1 eV, or by 0.3 for an early metal's d and 0.7 for a metal's p."}, "notes": ["Our DFT code projects the states on free atoms' orbitals, made orthogonal by Löwdin's method, and our own script averages over energy, so counts and shares are approximate.", "A shell's centre is the mean energy of the middle 80% of its filled states, over all its element's atoms, and its marks are the means around their 10% and 90% points. Its count includes its share of the bonds, so a formally empty shell has one too.", "Energies are from the valence-band top, and states are counted down to −17 eV. A shell may have gaps between its marks, so its centre is a mean and needn't be a level. Weight in a distant band can pull a mark far out, and the centre too.", "The shares of the highest filled and the lowest empty state are means over any states that are degenerate with them. Those within 0.3 eV can differ, since a flatter band nearby can outweigh that state.", "The rest of the states lies in shells that aren't named, such as most elements' outer s, or in no orbital, as between the atoms.", "These states are calculated without spin–orbit coupling, which would split I 5p and Tl 6p.", "The remaining notes are on the crystal's structure and ground state.", "Without spin–orbit coupling, the gap in r²SCAN+rVV10 of a halide of Tl or Pb is typically about 10% too narrow.", "With spin–orbit coupling a gap in r²SCAN+rVV10 is usually too narrow, so it needn't be nearer the real one than the gap without."], "structure": {"cell": {"a": 16.591, "b": 4.673, "c": 11.465, "beta": 125.59}, "sites": [["Tl", "2a", 0, 0, 0], ["Tl", "4i", 0.0894, 0, 0.4219], ["Tl", "4i", 0.2929, 0, 0.1961], ["I", "4i", 0.3446, 0, 0.7353], ["Cl", "2d", 0, 0.5, 0.5], ["Cl", "4i", 0.1183, 0, 0.8651]], "relaxed_in": "r²SCAN+rVV10", "starting_structure": "a calculated one from the Alexandria database"}, "values": {"filled_shells": {"Tl 6s": {"electrons_per_atom": 1.9, "centre_eV": -3.91, "lower_mark_eV": -5.3, "upper_mark_eV": -0.7}, "Tl 6p": {"electrons_per_atom": 0.8, "centre_eV": null, "lower_mark_eV": null, "upper_mark_eV": -1.3}, "I 5p": {"electrons_per_atom": 5.2, "centre_eV": -1.51, "lower_mark_eV": -3.4, "upper_mark_eV": -0.5}, "Cl 3p": {"electrons_per_atom": 5.4, "centre_eV": -2.45, "lower_mark_eV": -4.4, "upper_mark_eV": -1.2}}, "shares_within_0.3_eV_of_the_valence_band_top_percent": {"I 5p": 46, "Tl 6s": 30, "Cl 3p": 20, "Tl 6p": 3, "the rest": 1}, "shares_within_0.3_eV_of_the_conduction_band_bottom_percent": {"Tl 6p": 80, "I 5p": 2, "Tl 6s": 1, "Cl 3p": 1, "the rest": 15}, "shares_of_the_highest_filled_state_percent": {"I 5p": 42, "Tl 6s": 32, "Cl 3p": 24, "Tl 6p": 2, "the rest": 1}, "shares_of_the_lowest_empty_state_percent": {"Tl 6p": 82, "the rest": 17}}, "ground_state": {"method": "r²SCAN+rVV10", "program": "our DFT code", "energy_above_hull_meV_per_atom": 41, "magnetic_order": "none"}, "notes_on_the_results": {"notes": ["Part of Tl 6p lies far down, among the s bands, which pull its lower mark down to −13.6 eV, and can pull its centre too, which comes out at −4.11 eV, so neither is given as a value."]}, "run_times": {"this_property": ["Our DFT code, r²SCAN+rVV10 single point with density of states (10 atoms, 6×6×6 k-mesh, 13×13×13 k-mesh for the density of states): 55 s on 16 vCPUs (AMD EPYC)."]}}